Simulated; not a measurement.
{"formula": "RbYCoCl6", "space_group": "C2", "property": "relaxed structure and formation energy", "method": {"name": "r²SCAN+U+rVV10 (U = 2.3 eV on Co)", "program": "dft", "known_error": "On oxides and halides with a U in our tests, it missed measured formation enthalpies by 0.03 eV per atom and volumes by 2% on average. Its competing phases and elements may have used any of our builds. Put on one zero, their energies agreed within 0.13 meV per atom in nine of ten, but about one magnetic run in fifty ended in another state."}, "notes": ["A learned potential took the relaxation's first steps, and DFT finished it. No distortion of lower symmetry was looked for, except any that an order of spins or orbitals brings, so the crystal may be unstable against one.", "The hull is built from a list of measured and predicted phases of these elements, in the same method. Most of those were relaxed by a learned potential and then loosely by DFT, which in a few left the potential's cell as it was.", "The energies of the metals with a U, and of O₂, F₂ and Cl₂, each have a shift that is fitted to measured formation enthalpies.", "A label such as Cl1 counts that element's sites, in the structure's order.", "The crystal's structure is within 0.1 Å of space group P312.", "The formation energy is relative to bcc Rb, hcp Y (ferromagnetic in r²SCAN+rVV10, unlike the real metal; the moments lower that metal by about 40 meV per Y atom), Co's fitted energy and Cl₂'s fitted energy.", "Our list of phases has no other structure of this formula, so none was compared.", "In our tests on five chlorides and bromides, the gap in r²SCAN with a U was up to 1.5 eV too narrow.", "r²SCAN+U+rVV10 can choose the wrong magnetic order, or give one to a crystal that really has none.", "With a U, an order of the d orbitals can distort a crystal far more than it really does."], "caution": "Some of these results are doubtful; see the notes after them.", "structure": {"cell": {"a": 6.594, "b": 11.478, "c": 7.135, "beta": 90.09}, "sites": [["Rb", "2a", 0, 0, 0], ["Y", "2b", 0, 0.3338, 0.5], ["Co", "2b", 0, 0.6664, 0.5], ["Cl", "4c", 0.1248, 0.5097, 0.7071], ["Cl", "4c", 0.1688, 0.8106, 0.7032], ["Cl", "4c", 0.1988, 0.1798, 0.7038]], "relaxed_in": "r²SCAN+U+rVV10 (U = 2.3 eV on Co)", "before_relaxation": {"source": "a calculated one from the Alexandria database", "space_group": "P312", "cell": {"a": 6.688, "c": 7.382}, "sites": [["Rb", "1a", 0, 0, 0], ["Y", "1d", "1/3", "2/3", 0.5], ["Co", "1f", "2/3", "1/3", 0.5], ["Cl", "6l", 0.3856, 0.0211, 0.3016]]}}, "values": {"formation_energy_eV_per_atom": -2.014, "energy_above_hull_meV_per_atom": 42, "band_gap_eV": 3.52, "gap_is_direct": false, "least_direct_gap_eV": 3.64, "density_g_per_cm3": 2.74, "volume_Å3_per_atom": 30.0, "magnetic_order": "ferromagnetic", "kind_of_order_is_decided_in_this_method": false, "net_moment_μB_per_formula_unit": 3.0, "dimensions_of_bonding": 3, "is_polar": false, "nearest_neighbours_Å": {"Co–Cl": 2.46, "Y–Cl": 2.63, "Rb–Cl": 3.23}, "neighbours": {"Rb": "6 Cl (4 at 3.23 and 2 at 3.24 Å) [RbCl₆ octahedron, angles 82 to 101°]", "Y": "6 Cl (2 at 2.63 and 4 at 2.64 Å) [YCl₆ octahedron, angles 80 to 97°]", "Co": "6 Cl (2 at 2.46 and 4 at 2.47 Å) [CoCl₆ octahedron, angles 86 to 97°]", "Cl1": "1 Co at 2.47 Å, 1 Y at 2.63 Å and 1 Rb at 3.24 Å", "Cl2": "1 Co at 2.46 Å, 1 Y at 2.64 Å and 1 Rb at 3.23 Å", "Cl3": "1 Co at 2.47 Å, 1 Y at 2.64 Å and 1 Rb at 3.23 Å"}, "shortest_distances_of_other_pairs_Å": {"Y–Co": 3.82}, "lowest_mixture_of_other_formulas": [{"formula": "RbY2Cl7", "space_group": "Pnma", "share_of_atoms": 0.37, "formation_energy_eV_per_atom": -2.593, "structure_is_from": "the Materials Project"}, {"formula": "CoCl2", "space_group": "R-3m", "share_of_atoms": 0.333, "formation_energy_eV_per_atom": -1.06, "structure_is_from": "the Materials Project"}, {"formula": "Rb2YCl5", "space_group": "Pnma", "share_of_atoms": 0.296, "formation_energy_eV_per_atom": -2.505, "structure_is_from": "Alexandria"}], "energy_above_that_mixture_meV_per_atom": 42}, "notes_on_the_results": {"notes": ["Another state ties with parallel spins, which are shown by convention.", "The lowest orders that were compared lie within 1 meV per magnetic atom of each other, so in this method the crystal would order only below about 10 K, if at all, unless other pairs of spins couple more strongly.", "The crystal's relaxation began in space group P312 with 9 atoms in the primitive cell, and didn't keep that symmetry.", "Through its 6 Cl, Y shares edges with 3 Co. Through its 6 Cl, Co shares edges with 3 Y. That count leaves out Rb.", "The magnetic order is undecided, since the lowest states are too close to rank with confidence.", "Occupations of the d shells' natural orbitals, out of 1 for each spin, with U = 2.3 eV on Co: Co, majority 1.00 × 5 and minority 1.00, 0.99, 0.13 × 2, 0.03.", "The electrons with a U may settle in several states, and this is the lowest that a search found in this cell. The orbitals with a U have less symmetry than the starting structure, and the atoms were free to follow.", "The band gap runs from the top of the valence bands at a point near k = (0, 0, 0.2) in the majority spin to the bottom of the conduction bands at the zone-boundary point k = (0, 1, 0) in the other. The least direct gap within one spin lies at Γ. Here k is in the reciprocal axes of the conventional cell."]}, "run_times": {"relaxation_and_ground_state": ["The learned potential PET-OMat, first guess at the structure, which DFT may not use (9 atoms): 6 s on 4 vCPUs (AMD EPYC).", "r²SCAN+U+rVV10 single point (9 atoms, 4×4×4 k-mesh, spin-polarised): 76 s on 4 vCPUs (Intel Xeon).", "r²SCAN+U+rVV10 search for the lowest filling of the orbitals, 3 runs (9 atoms, 12 k-points, spin-polarised, light settings): 45 s to 4.0 min each on 4 vCPUs (Intel Xeon), summing to 6.5 min.", "r²SCAN+U+rVV10 single point, 15 runs (9 atoms): from 16 s (36 k-points, light settings) to 77 s (4×4×4 k-mesh, spin-polarised) on 4 vCPUs (Intel Xeon), summing to 7.5 min.", "r²SCAN+U+rVV10 single point, 5 runs (18 atoms, spin-polarised, light settings): from 13 s (20 k-points) to 23 s (24 k-points) on 16 vCPUs (Intel Xeon), summing to 94 s.", "r²SCAN+U+rVV10 relaxation, 5 runs (spin-polarised): from 19 s (9 atoms, 36 k-points, 3 steps) to 2.0 min (18 atoms, 72 k-points, 2 steps) on 16 vCPUs (Intel Xeon), summing to 3.8 min.", "r²SCAN+U+rVV10 single point with band energies, 2 runs (9 atoms, 144 k-points, spin-polarised): 24 s (bands at 92 k-points) and 24 s (bands at 33 k-points) on 16 vCPUs (Intel Xeon).", "Together these used 2.7 vCPU-hours."]}}